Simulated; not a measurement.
{"material": "amorphous SiO₂/largely crystalline HfO₂ with an oxide layer of 75% Nb and 25% Th", "family": "dipole layers between amorphous silica and largely crystalline hafnia", "design": {"dopant": "Nb", "codopant": "Th", "share": 25}, "added_cations_1e14_per_cm2": {"Nb": 5.44, "Th": 1.81}, "method": "Learned potentials made this structure. NEP89 quenched the two films, and PET-MAD relaxed them, and then, with every mass set to 25 u, melted the middle of the stack at 5000 K, held it at 3200 K for 4.5 ps, cooled it to 1400 K in 9 ps and then to 100 K, and relaxed it. r²SCAN at 500 eV (PAW, Γ point, dipole correction) then relaxed it for up to 12 steps, towards 0.12 eV/Å. Atoms tagged 0 stayed where the potentials put them, and those tagged 2 moved as one body. The undoped stacks' and crystalline oxides' values were calculated beforehand in the DFT code, with the same PAW files. A threshold shift is the vacuum step of a blank, which is the same stack with a layer of HfO₂, less this stack's.", "check_against_measurements": "This method missed its check: for six elements, differences between mean shifts were 0.32 V off, where 0.25 was allowed and predicting no change gives 0.44. That supports a large change's direction, and not its size. The other quantities are unchecked. No measured shift was compared for Nb. No measured shift was compared for Th.", "limits": "There is no silicon channel, gate metal or fixed charge, and the layer was put at the interface by hand. The potentials have no explicit long-range electrostatics. PET-MAD's energies favour large dipoles more than r²SCAN's do, so it probably exaggerates differences between layers. The slab's free faces can set its gap. The melt's height is fixed by an assumed volume for each oxide, which the added thickness mostly repeats.", "note": "This is one small glass. Its step scatters from glass to glass by 0.6 to 1.2 V, depending on the layer, so only the mean of many is a prediction. A state's shares are as the DFT code divides it among the atoms, and another division would give other shares.", "zero_of_the_shifts": "The blank only adds HfO₂ to HfO₂, which should shift nothing, yet its vacuum step lies 0.26 ± 0.05 V from that of the stack with no layer, for an unknown cause. So the zero of these shifts is unsure by about that much, and those from the blank were mostly more negative than the measured ones. This layer's mean shift is negative from the blank and positive from the stack with no layer, so the calculation doesn't show which way it moves a threshold.", "threshold_shift_of_all_cells_V": {"mean": -0.131, "standard_error": 0.058, "cells": 126, "mean_from_the_stack_with_no_layer": 0.15}, "r2SCAN": {"vacuum_step_hafnia_less_silica_eV": -1.536, "slab_gap_eV": 3.408, "highest_filled_state_shares": {"O": 0.95, "Si": 0.0, "Hf": 0.04, "Nb": 0.0, "Th": 0.01}, "lowest_empty_state_shares": {"O": 0.32, "Si": 0.01, "Hf": 0.01, "Nb": 0.65, "Th": 0.0}, "threshold_shift_V": -0.849, "largest_force_left_eV_per_angstrom": 0.102, "dopants": {"Nb": {"effective_coordination_number": 5.15, "oxygen_bond_angstrom": 1.949, "share_of_its_oxygens_on_Si": 0.41, "share_of_its_oxygens_on_Hf": 0.45}, "Th": {"effective_coordination_number": 6.0, "oxygen_bond_angstrom": 2.362, "share_of_its_oxygens_on_Si": 0.0, "share_of_its_oxygens_on_Hf": 0.71}}, "Si_O_Si_bridges": 40, "oxygens_on_one_Si": 16, "O_O_bonds": 0}, "structure_from_the_learned_potentials": {"cell_angstrom": [10.5, 10.5, 30.0], "elements": "O Si Si Si O O O Si O O O Si Si O Si O Si Si Si O Si O O Si O O O Si Si O O O O O Si O O Si O O Si O O O O Si O O Si O O O O Si O Si O O O Si Si O O Si O O O O O O O O Hf O O Hf O O O O Hf O O Hf Hf O Hf O O O Hf O Hf O O O O O Hf O Hf O O O Hf O O Hf O O Hf Hf O O Hf O O O O Hf Hf O O O O Hf O Hf O O Hf O O O Hf O O O Hf O Hf O O Hf Nb O O O O Nb O O Nb O Th O O Th O O O O O O O O Nb O Nb O Nb", "tags": "111000111110010001101110010110011100010110000011001010110000011100100001212122111212211222111112212121112212111121222211221111222212112222221121111111111111111111111111111", "positions_angstrom": [[4.99, 2.483, 12.099], [4.534, 3.932, 11.573], [6.442, 7.314, 9.234], [1.159, 3.825, 6.076], [6.919, 7.622, 6.091], [6.469, 1.469, 6.313], [0.448, 4.352, 12.723], [6.576, 8.02, 16.057], [3.029, 0.149, 12.962], [7.226, 1.696, 10.962], [5.468, 8.28, 10.065], [8.874, 3.632, 6.401], [10.361, 4.846, 8.576], [7.571, 6.769, 16.102], [3.841, 4.795, 5.879], [1.033, 4.197, 7.662], [7.846, 0.888, 6.99], [8.106, 0.598, 10.145], [4.362, 9.449, 10.127], [4.77, 3.497, 5.48], [9.982, 5.146, 11.659], [1.441, 0.001, 10.776], [4.38, 0.011, 15.471], [8.081, 8.376, 6.975], [1.217, 0.791, 8.312], [6.885, 9.169, 17.171], [1.856, 8.238, 7.493], [8.831, 5.773, 15.776], [0.445, 0.024, 9.509], [8.982, 2.022, 6.694], [10.392, 9.069, 8.945], [3.208, 4.338, 12.393], [6.591, 8.87, 14.653], [8.391, 4.895, 11.971], [2.26, 1.358, 7.21], [3.602, 4.779, 7.478], [3.718, 9.927, 8.703], [2.186, 9.687, 11.934], [2.317, 4.683, 5.287], [9.695, 0.84, 10.139], [5.884, 1.208, 11.76], [7.567, 8.204, 8.534], [1.594, 2.268, 6.061], [10.159, 4.002, 5.449], [4.715, 6.122, 5.558], [6.066, 3.047, 6.363], [10.318, 6.709, 11.976], [5.024, 0.268, 10.758], [0.318, 7.854, 7.969], [0.245, 6.421, 8.742], [3.266, 8.792, 11.121], [8.157, 9.908, 6.434], [4.333, 3.844, 19.424], [4.162, 3.597, 8.421], [5.075, 7.444, 16.359], [7.078, 5.764, 11.664], [7.372, 3.883, 5.839], [3.384, 2.216, 8.022], [7.768, 0.681, 8.576], [3.17, 9.232, 7.326], [5.41, 7.195, 6.568], [4.151, 3.935, 9.992], [10.253, 4.473, 10.163], [3.178, 10.071, 14.475], [5.585, 6.609, 8.083], [2.811, 0.039, 6.433], [9.299, 6.241, 14.301], [9.612, 7.793, 6.848], [8.996, 4.578, 7.724], [4.389, 8.449, 6.636], [5.712, 3.369, 7.935], [3.424, 8.441, 14.315], [4.187, 0.068, 24.284], [1.958, 0.052, 15.408], [5.659, 0.069, 22.899], [5.71, 8.65, 19.113], [2.894, 8.825, 24.657], [8.179, 7.067, 22.705], [8.289, 0.496, 15.584], [4.166, 9.648, 18.168], [0.19, 0.782, 19.493], [8.183, 3.568, 22.706], [7.118, 3.613, 18.85], [4.187, 3.568, 24.287], [6.771, 5.321, 23.191], [4.406, 8.723, 20.723], [9.262, 9.954, 16.917], [5.654, 7.069, 22.897], [0.088, 1.818, 24.707], [0.088, 8.819, 24.71], [6.322, 0.607, 15.431], [7.256, 8.82, 20.879], [6.723, 3.441, 16.529], [6.896, 1.993, 21.002], [0.513, 0.333, 17.453], [2.934, 0.069, 22.699], [5.335, 8.817, 24.712], [1.876, 8.851, 21.17], [9.439, 3.568, 24.288], [4.076, 1.711, 20.513], [1.521, 5.323, 23.185], [1.617, 1.786, 21.046], [9.438, 2.046, 20.49], [1.833, 3.461, 15.093], [1.524, 1.82, 23.184], [0.403, 7.072, 22.894], [1.128, 7.138, 19.352], [6.774, 1.818, 23.192], [4.365, 6.733, 19.278], [9.863, 9.772, 20.503], [0.686, 7.314, 17.391], [5.862, 5.397, 19.196], [5.659, 3.569, 22.9], [8.737, 0.481, 18.606], [1.523, 8.821, 23.183], [0.408, 0.07, 22.894], [0.086, 5.32, 24.71], [5.332, 5.32, 24.713], [6.71, 5.09, 21.016], [8.331, 3.716, 20.609], [9.437, 7.069, 24.287], [8.185, 0.062, 22.707], [9.53, 8.272, 18.158], [10.3, 8.429, 15.607], [5.334, 4.673, 17.194], [7.994, 0.22, 20.534], [2.932, 3.571, 22.703], [9.442, 0.066, 24.286], [8.145, 5.321, 24.661], [8.148, 1.821, 24.662], [3.288, 10.338, 20.696], [2.892, 5.325, 24.656], [2.339, 8.392, 16.775], [10.026, 5.826, 16.843], [6.772, 8.819, 23.19], [2.927, 7.078, 22.701], [0.406, 3.571, 22.895], [2.895, 1.822, 24.656], [4.184, 7.07, 24.285], [5.336, 1.818, 24.713], [2.778, 7.143, 20.509], [7.735, 9.725, 10.997], [8.145, 8.818, 24.663], [5.682, 2.026, 19.284], [7.346, 9.022, 12.757], [6.996, 7.203, 12.461], [5.706, 4.981, 11.931], [2.32, 5.964, 17.033], [6.089, 2.503, 14.951], [10.475, 7.67, 13.774], [2.049, 10.479, 19.164], [3.364, 1.72, 17.425], [1.993, 4.693, 13.789], [6.319, 0.314, 13.083], [9.151, 7.43, 20.235], [2.214, 5.197, 21.016], [7.012, 7.011, 18.969], [3.081, 3.914, 16.998], [8.311, 4.263, 15.797], [1.508, 6.519, 14.387], [1.175, 8.854, 12.856], [6.195, 1.631, 17.338], [1.731, 3.359, 18.938], [3.663, 5.353, 14.929], [7.143, 6.18, 10.109], [6.16, 0.1, 19.55], [3.352, 7.1, 15.651], [9.03, 9.019, 13.302], [2.709, 3.359, 20.467], [9.453, 5.276, 20.344], [2.695, 10.489, 17.247]]}, "structure_after_r2SCAN": {"cell_angstrom": [10.5, 10.5, 30.0], "elements": "O Si Si Si O O O Si O O O Si Si O Si O Si Si Si O Si O O Si O O O Si Si O O O O O Si O O Si O O Si O O O O Si O O Si O O O O Si O Si O O O Si Si O O Si O O O O O O O O Hf O O Hf O O O O Hf O O Hf Hf O Hf O O O Hf O Hf O O O O O Hf O Hf O O O Hf O O Hf O O Hf Hf O O Hf O O O O Hf Hf O O O O Hf O Hf O O Hf O O O Hf O O O Hf O Hf O O Hf Nb O O O O Nb O O Nb O Th O O Th O O O O O O O O Nb O Nb O Nb", "tags": "111000111110010001101110010110011100010110000011001010110000011100100001212122111212211222111112212121112212111121222211221111222212112222221121111111111111111111111111111", "positions_angstrom": [[4.975, 2.407, 12.091], [4.529, 3.856, 11.562], [6.457, 7.291, 9.228], [1.159, 3.825, 6.076], [6.919, 7.622, 6.091], [6.469, 1.469, 6.313], [0.38, 4.199, 12.693], [6.539, 7.813, 15.944], [3.047, 0.012, 12.939], [7.232, 1.648, 10.976], [5.49, 8.247, 10.079], [8.874, 3.632, 6.401], [10.361, 4.846, 8.576], [7.538, 6.564, 15.984], [3.841, 4.795, 5.879], [1.033, 4.197, 7.662], [7.846, 0.888, 6.99], [8.12, 0.572, 10.14], [4.366, 9.403, 10.106], [4.77, 3.497, 5.48], [9.951, 5.024, 11.627], [1.451, -0.023, 10.766], [4.374, -0.233, 15.435], [8.081, 8.376, 6.975], [1.217, 0.791, 8.312], [6.848, 8.937, 17.079], [1.856, 8.238, 7.493], [8.801, 5.58, 15.636], [0.45, 0.021, 9.506], [8.982, 2.022, 6.694], [10.392, 9.069, 8.945], [3.165, 4.247, 12.321], [6.568, 8.695, 14.56], [8.359, 4.779, 11.903], [2.26, 1.358, 7.21], [3.602, 4.779, 7.478], [3.718, 9.927, 8.703], [2.178, 9.603, 11.888], [2.317, 4.683, 5.287], [9.704, 0.84, 10.138], [5.885, 1.14, 11.75], [7.567, 8.204, 8.534], [1.594, 2.268, 6.061], [10.159, 4.002, 5.449], [4.715, 6.122, 5.558], [6.066, 3.047, 6.363], [10.318, 6.584, 11.907], [5.027, 0.218, 10.738], [0.318, 7.854, 7.969], [0.245, 6.421, 8.742], [3.25, 8.721, 11.054], [8.157, 9.908, 6.434], [4.279, 3.612, 19.318], [4.162, 3.597, 8.421], [5.042, 7.225, 16.233], [7.064, 5.673, 11.608], [7.372, 3.883, 5.839], [3.384, 2.216, 8.022], [7.768, 0.681, 8.576], [3.17, 9.232, 7.326], [5.41, 7.195, 6.568], [4.159, 3.9, 9.987], [10.262, 4.405, 10.132], [3.181, 9.861, 14.421], [5.585, 6.609, 8.083], [2.811, 0.039, 6.433], [9.276, 6.106, 14.186], [9.612, 7.793, 6.848], [8.996, 4.578, 7.724], [4.389, 8.449, 6.636], [5.712, 3.369, 7.935], [3.405, 8.241, 14.212], [4.11, -0.175, 24.134], [1.95, -0.15, 15.341], [5.583, -0.174, 22.75], [5.672, 8.388, 19.024], [2.818, 8.582, 24.507], [8.103, 6.824, 22.555], [8.266, 0.271, 15.473], [4.088, 9.378, 18.144], [0.124, 0.539, 19.388], [8.106, 3.325, 22.556], [7.069, 3.376, 18.717], [4.111, 3.325, 24.137], [6.695, 5.078, 23.041], [4.378, 8.445, 20.65], [9.224, 9.723, 16.806], [5.578, 6.826, 22.747], [0.012, 1.575, 24.558], [0.011, 8.576, 24.56], [6.306, 0.412, 15.358], [7.2, 8.574, 20.72], [6.723, 3.235, 16.426], [6.808, 1.761, 20.854], [0.466, 0.115, 17.342], [2.857, -0.174, 22.549], [5.258, 8.574, 24.562], [1.826, 8.609, 21.016], [9.363, 3.325, 24.138], [3.981, 1.462, 20.37], [1.444, 5.08, 23.035], [1.52, 1.571, 20.903], [9.349, 1.787, 20.374], [1.805, 3.242, 15.0], [1.448, 1.577, 23.034], [0.327, 6.828, 22.744], [1.066, 6.883, 19.23], [6.698, 1.575, 23.042], [4.318, 6.482, 19.164], [9.787, 9.527, 20.379], [0.66, 7.089, 17.277], [5.813, 5.151, 19.062], [5.583, 3.326, 22.75], [8.675, 0.248, 18.481], [1.447, 8.578, 23.033], [0.332, -0.173, 22.744], [0.009, 5.077, 24.56], [5.256, 5.077, 24.563], [6.648, 4.845, 20.883], [8.268, 3.475, 20.468], [9.36, 6.826, 24.137], [8.109, -0.181, 22.557], [9.502, 8.041, 18.043], [10.298, 8.246, 15.523], [5.294, 4.427, 17.067], [7.919, -0.006, 20.387], [2.855, 3.328, 22.553], [9.365, -0.177, 24.136], [8.069, 5.078, 24.511], [8.072, 1.578, 24.512], [3.269, 10.057, 20.56], [2.815, 5.082, 24.506], [2.327, 8.184, 16.676], [9.998, 5.617, 16.703], [6.696, 8.576, 23.04], [2.851, 6.835, 22.551], [0.33, 3.328, 22.745], [2.819, 1.578, 24.506], [4.108, 6.827, 24.135], [5.259, 1.575, 24.563], [2.72, 6.887, 20.375], [7.765, 9.68, 10.959], [8.069, 8.575, 24.513], [5.594, 1.784, 19.137], [7.355, 8.925, 12.693], [7.013, 7.113, 12.387], [5.692, 4.907, 11.925], [2.298, 5.749, 16.928], [6.047, 2.309, 14.87], [10.465, 7.539, 13.68], [1.988, 10.267, 19.061], [3.425, 1.466, 17.371], [1.947, 4.51, 13.721], [6.31, 0.197, 13.039], [9.1, 7.186, 20.111], [2.158, 4.955, 20.876], [6.97, 6.749, 18.838], [3.041, 3.663, 16.894], [8.282, 4.068, 15.634], [1.494, 6.346, 14.299], [1.16, 8.739, 12.77], [6.21, 1.402, 17.224], [1.692, 3.137, 18.785], [3.635, 5.123, 14.845], [7.13, 6.106, 10.057], [6.073, -0.136, 19.433], [3.311, 6.876, 15.536], [9.033, 8.902, 13.255], [2.644, 3.107, 20.336], [9.41, 5.011, 20.226], [2.649, 10.257, 17.183]]}, "run_times": ["melt and quench of 2 cells with the learned potential PET-MAD, 64 runs (171 atoms): 2,318 to 5,538 s each on 4 vCPUs (AMD EPYC, Intel Xeon).", "r²SCAN relaxation, 128 runs (171 atoms): 137 to 704 s each on 16 vCPUs (AMD EPYC, Intel Xeon).", "HSE06 single point, 4 runs (171 atoms): 494 to 1,164 s each on 16 vCPUs (AMD EPYC, Intel Xeon)."]}